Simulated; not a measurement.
{"formula": "PbBi4Te7", "space_group": "P-3m1", "property": "electric field gradients and quadrupole couplings", "method": {"name": "r²SCAN+rVV10", "program": "dft", "known_error": "In our tests on 74 crystals, 83 quadrupole couplings of various elements lay typically 10% from the measured ones, and within 25% four times in five, though small ones can be far off."}, "notes": ["The gradients are for atoms at rest. Vzz is the tensor's principal value of largest size. A coupling is the size of eQVzz/h, for the isotope's tabulated quadrupole moment Q (Stone, IAEA, INDC(NDS)-0833, 2021, and for Bi arXiv:2503.19488). A site's number counts its element's sites in the structure's order. The gradients are calculated with harder PAW data than usual, which can change the gradients at elements other than Bi by about a tenth.", "Spin–orbit coupling is left out, which can move the gradients at and beside Pb, Bi and Te. In our tests it moved some heavy elements' by next to nothing, and Bi's in Bi₂Se₃ by over half.", "The remaining notes are on the crystal's structure and ground state.", "The ground state's two gaps alone don't show whether spin–orbit coupling has inverted the bands.", "Without spin–orbit coupling, the gap in r²SCAN+rVV10 of a compound of Pb, Bi or Po can be far wider than the real one, as it is in PbTe and Bi₂Te₃.", "With spin–orbit coupling a gap in r²SCAN+rVV10 is usually too narrow, unless the bands are inverted, so it needn't be nearer the real one than the gap without."], "values": {"sites": {"Pb": {"Vzz_1e21_V_per_m2": -0.4, "asymmetry": 0.0}, "Bi1": {"Vzz_1e21_V_per_m2": 1.97, "asymmetry": 0.0, "Vzz_axis": "along c", "isotope": "209Bi", "quadrupole_coupling_size_MHz": 20.1, "highest_NQR_line_MHz": 3.34}, "Bi2": {"Vzz_1e21_V_per_m2": 2.58, "asymmetry": 0.0, "Vzz_axis": "along c", "isotope": "209Bi", "quadrupole_coupling_size_MHz": 26.3, "highest_NQR_line_MHz": 4.39}, "Te1": {"Vzz_1e21_V_per_m2": 9.04, "asymmetry": 0.0}, "Te2": {"Vzz_1e21_V_per_m2": -5.85, "asymmetry": 0.0}, "Te3": {"Vzz_1e21_V_per_m2": -5.44, "asymmetry": 0.0}, "Te4": {"Vzz_1e21_V_per_m2": 8.5, "asymmetry": 0.0}}}, "structure": {"cell": {"a": 4.423, "c": 24.685}, "sites": [["Pb", "1a", 0, 0, 0], ["Bi", "2d", "1/3", "2/3", 0.1616], ["Bi", "2d", "1/3", "2/3", 0.4179], ["Te", "1b", 0, 0, 0.5], ["Te", "2c", 0, 0, 0.2299], ["Te", "2d", "1/3", "2/3", 0.651], ["Te", "2d", "1/3", "2/3", 0.9207]], "relaxed_in": "r²SCAN+rVV10", "starting_structure": "a calculated one from the Materials Project"}, "ground_state": {"method": "r²SCAN+rVV10", "program": "dft", "energy_above_hull_meV_per_atom": 1, "magnetic_order": "none"}, "notes_on_the_results": {"notes": ["By Löwdin's projections, Bi1's p orbital along the axis of Vzz holds 0.86 electrons, and the two across it 0.87 each on average; Bi2's p orbital along the axis of Vzz holds 0.86 electrons, and the two across it 0.87 each on average. These counts move charge from anions to cations, so they compare only between sites with like neighbours, and to about 0.03 electron. In our tests an imbalance of under 0.2 electron followed the gradient poorly."]}, "run_times": {"this_property": ["r²SCAN+rVV10 single point with electric field gradients (12 atoms, 144 k-points, 800 eV cutoff): 2.0 min on 4 vCPUs (AMD EPYC).", "r²SCAN+rVV10 single point (12 atoms, 144 k-points): 68 s on 4 vCPUs (AMD EPYC).", "Together these used 13 vCPU-minutes."]}}